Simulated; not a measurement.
{"formula": "Ag2BiO3", "space_group": "Pnn2", "property": "elastic stiffness", "method": {"name": "r²SCAN, from the stresses under strains of about 1% with the atoms relaxed, at 0 K", "program": "dft", "known_error": "In our tests of r²SCAN on semiconductors and insulators without moments, the bulk modulus was typically 6% from the measured one (167 crystals), and the shear modulus 4%, mostly too high (57)."}, "notes": ["The constants are the independent ones, in Voigt's notation, with x along a and y in the plane of a and b.", "The first three moduli are a polycrystal's, as Hill's means of Reuss's and Voigt's bounds, and they give the sound speeds and the Debye temperature. The hydrostatic bulk modulus is a single crystal's, in the limit of zero pressure. The minimum conductivity is Cahill's estimate of what vibrations alone would carry in the same solid fully disordered, at high temperature, and isn't the crystal's.", "An elastically stable crystal can still have unstable vibrations.", "The values leave out spin–orbit coupling.", "The remaining notes are on the crystal's structure and ground state.", "r²SCAN puts Cu's and Ag's filled d levels too high, so such a compound's gap is typically 0.8 to 1.5 eV too narrow, and can close."], "caution": "Some of these results are doubtful; see the notes after them.", "values": {"bulk_modulus_GPa": 109, "shear_modulus_GPa": 13.0, "young_modulus_GPa": 37.4, "poisson_ratio": 0.44, "elastically_stable": true, "elastic_constants_GPa": {"C11": 138, "C12": 106, "C13": 86.1, "C22": 179, "C23": 98.5, "C33": 116, "C44": 18.7, "C55": 2.4, "C66": 19.4}, "density_g_per_cm3": 8.6, "hydrostatic_bulk_modulus_GPa": 105, "bulk_modulus_bounds_GPa": [105, 113], "shear_modulus_bounds_GPa": [8.3, 17.6], "universal_anisotropy_index": 5.7, "bulk_over_shear_modulus": 8.39, "young_moduli_along_x_y_z_GPa": [62.9, 81.4, 51.8], "linear_compressibilities_along_x_y_z_per_TPa": [3.3, 0.47, 5.76], "longitudinal_sound_speed_km_per_s": 3.83, "transverse_sound_speed_km_per_s": 1.23, "mean_sound_speed_km_per_s": 1.4, "debye_temperature_K": 168, "minimum_lattice_thermal_conductivity_W_per_m_K": 0.57}, "structure": {"cell": {"a": 6.041, "b": 6.302, "c": 9.594}, "sites": [["Ag", "4c", 0.0278, 0.2466, 0], ["Ag", "4c", 0.2467, 0.4989, 0.257], ["Bi", "2a", 0, 0, 0.3555], ["Bi", "2b", 0, 0.5, 0.646], ["O", "4c", 0.1086, 0.7862, 0.5076], ["O", "4c", 0.1738, 0.8156, 0.1969], ["O", "4c", 0.197, 0.6786, 0.8187]], "relaxed_in": "r²SCAN", "starting_structure": "a measured one from the Crystallography Open Database"}, "ground_state": {"method": "r²SCAN", "program": "dft", "energy_above_hull_meV_per_atom": 0, "magnetic_order": "none"}, "notes_on_the_results": {"notes": ["The crystal is so anisotropic that its polycrystal's shear modulus, and what follows from that, is only a rough guide.", "The remaining notes are on the crystal's structure and ground state.", "The crystal's relaxation began in space group Pc with 24 atoms in the primitive cell, and ended within 0.03 Å of the higher symmetry of space group Pnn2."]}, "run_times": {"this_property": ["r²SCAN relaxation in a fixed cell for the elastic constants, 9 runs (24 atoms, 60 k-points): from 17 s (1 step) to 92 s (8 steps) on 16 vCPUs (AMD EPYC), summing to 9.8 min."]}}